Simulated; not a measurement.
{"formula": "TiV2Mo", "space_group": "P4/mmm", "property": "optical response and colour of a metal", "method": {"name": "r²SCAN", "program": "dft", "known_error": "In our tests on 21 metals, its reflectance near 633 nm missed the measured one by 4 percentage points in the median, but by 19 to 28 in copper, TiN and AuAl₂, and in an earlier test by 38 in VN."}, "notes": ["The spectrum is that of independent particles, without local fields or spin–orbit coupling. The free electrons' damping isn't calculated, but taken as 0.1 eV. The transitions between bands are smeared by 0.1 eV, and their lifetimes, which would smooth peaks and dips, are left out.", "A reflectance is a flat surface's at normal incidence, and the colour is that of its mirror reflection in daylight. They and ε are means over polarisations. The film is free-standing and has that mean ε, and the sunlight is AM1.5G. The sphere is far smaller than the wavelength, and a value for a range is a mean over photon energy. The dip is the lowest clear local minimum from 390 to 750 nm, and its place is only rough.", "These are the figures of the magnetic order that is given, and can change much with that order. The plasma energy and colour can be far off if the moments are false.", "The lowest plasmon is taken as the first energy at which ε₁ rises through zero with an ε₂ under 2, or under 5 if that zero is sharp. The strongest peak of energy loss can lie far higher. Over 8 eV ε₁ often grazes zero, so the plasmon can be many eV wide, and another zero could have counted. Its energy hasn't been tested against measurement.", "The remaining notes are on the crystal's structure and ground state.", "r²SCAN can give a metal moments that are too large, or that the real one lacks, and can choose the wrong order."], "structure": {"cell": {"a": 3.09, "c": 6.249}, "sites": [["Ti", "1a", 0, 0, 0], ["V", "2h", 0.5, 0.5, 0.2665], ["Mo", "1b", 0, 0, 0.5]], "relaxed_in": "r²SCAN", "starting_structure": "a calculated one from the Alexandria database"}, "values": {"unscreened_plasma_energy_of_free_electrons_eV": 5.0, "polarisation_of_plasmon_and_onset": "across c", "lowest_plasmon_eV": 10.52, "interband_onset_eV": null, "reflectance_percent": {"450 nm": 54, "550 nm": 56, "633 nm": 58, "650 nm": 58}, "permittivity_at_633_nm": {"ε1": -0.74, "ε2": 26}, "dip_in_reflectance": {"wavelength_nm": 420, "reflectance_percent": 54}, "interband_ε2": {"0.5 eV": 100, "0.75 eV": 59, "1 eV": 39, "1.25 eV": 31, "1.5 eV": 29, "2 eV": 25, "3 eV": 22, "5 eV": 11}, "plasmonic_quality_−ε1/ε2_at_633_nm": 0.03, "colour_CIELAB": {"L*": 80, "a*": 1, "b*": 2, "C*": 2}, "sunlight_absorbed_by_an_opaque_piece_percent": 37, "daylight_through_a_10_nm_film_percent": 18, "width_of_hyperbolic_range_eV": null, "absorption_of_a_small_sphere_in_water_um2_per_um3": {"400 to 700 nm": 11, "700 to 1350 nm": 4.4}, "mean_interband_ε2_from_800_to_2500_nm": 47}, "ground_state": {"method": "r²SCAN", "program": "dft", "energy_above_hull_meV_per_atom": 52, "magnetic_order": "antiferromagnetic"}, "notes_on_the_results": {"notes": ["The free electrons' plasma energy is 5.00 eV (5.5 across c and 3.9 along c). The plasmon is given for light polarised across c, where the crystal conducts best. That polarisation's ε₁ first rises through zero at 1.96 eV, but with an ε₂ of 23 that is too damped to count as a plasmon. The lowest zero that is sharp, or has little loss, is the plasmon at 10.52 eV.", "Up to 8 eV, the mean ε₂ of the transitions between bands has a local peak of 5.1 at 7.4 eV. For light polarised across c, the ε₂ of the transitions between bands is already over 1 at 0.3 eV, the lowest energy that is looked at, so no onset is given. A clear window, in which it stays under 1 just above the plasmon, is looked for only where the plasmon lies under 5 eV.", "At 633 nm, by axis, ε is 0.02 + 23i across c and −2.3 + 30i along c. Depending on the polarisation, it reflects 56% across c and 61% along c, a contrast of 6 points by the unrounded values.", "The absorption of a small sphere of it in water has no strong, clear peak between 0.5 and 5 eV, but rises to 33 μm² per μm³ by 5 eV. The sphere's plasmon needs ε₁ near −3.5 and a small ε₂.", "From 1.83 eV to 2.56 eV, ε₁ is negative for one polarisation and positive for another, and that is the widest of several such stretches. But to count as hyperbolic it has to be larger in size than ε₂ in both, and no such range is 0.05 eV wide. Within that stretch it comes nearest at 2.36 eV, where ε is 2.2 + 23i across c and −2.7 + 23i along c.", "The order of its spins splits polarisations that the structure makes alike, so its contrast between polarisations and any hyperbolic range may owe something to that order, and aren't given as values.", "The remaining notes are on the crystal's structure and ground state.", "Another structure of this formula, one from Alexandria in space group P2_1/m, lies 24 meV per atom below the crystal."]}, "run_times": {"this_property": ["r²SCAN single point with independent-particle optics (8 atoms, 1,944 k-points, 132 bands, k·p interpolation between the k-points, spin-polarised): 1.9 min on 16 vCPUs (Intel Xeon)."]}}